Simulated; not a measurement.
{"formula": "LaSnSbO6", "space_group": "P312", "property": "electronic permittivity and Born charges", "method": {"name": "HSE06 perturbation theory, with the ions held, on the structure from r²SCAN", "program": "dft", "known_error": "In our tests of HSE06 on 19 crystals without moments, the electronic permittivity was typically 2% from the measured one, and at worst 35% too low."}, "notes": ["The indices and the reflectance, at normal incidence, hold well below the gap and above the vibrations, and the polarisability is by Clausius and Mossotti's relation. A single permittivity is a mean over directions, and the single index and the reflectance follow from the mean electronic permittivity. The principal indices are listed lowest first, and the birefringence is their spread.", "Tensors have x along a and y in the plane of a and b, and a Born tensor is that of the atom at its site's listed position, with a row for each direction of the field.", "The structure's stability wasn't tested in HSE06.", "The values leave out spin–orbit coupling.", "The remaining notes are on the crystal's structure and ground state.", "The gap in r²SCAN is typically 20 to 30% too narrow, by our tests."], "structure": {"cell": {"a": 5.343, "c": 5.206}, "sites": [["La", "1a", 0, 0, 0], ["Sn", "1d", "1/3", "2/3", 0.5], ["Sb", "1f", "2/3", "1/3", 0.5], ["O", "6l", 0.3731, 0.0105, 0.2858]], "relaxed_in": "r²SCAN", "starting_structure": "a calculated one, made by putting other elements into a structure from the Materials Project or the Crystallography Open Database and relaxing it with the learned potential PET-OMat"}, "values": {"electronic_permittivity": 3.52, "refractive_index": 1.88, "principal_refractive_indices": [1.823, 1.904, 1.904], "birefringence": 0.08, "reflectance_below_the_gap": 0.093, "electronic_polarisability_Å3_per_formula_unit": 14.0, "electronic_permittivity_tensor": [[3.62, 0, 0], [0, 3.62, 0], [0, 0, 3.33]], "born_charges_e": [{"site": "La", "mean": 4.38, "tensor": [[4.09, 0, 0], [0, 4.09, 0], [0, 0, 4.96]]}, {"site": "Sn", "mean": 3.94, "tensor": [[4.39, 0, 0], [0, 4.39, 0], [0, 0, 3.03]]}, {"site": "Sb", "mean": 4.55, "tensor": [[4.96, 0, 0], [0, 4.96, 0], [0, 0, 3.75]]}, {"site": "O", "mean": -2.15, "tensor": [[-2.13, -0.08, -0.73], [-0.07, -2.35, -0.08], [-0.79, -0.07, -1.96]]}]}, "ground_state": {"method": "r²SCAN", "program": "dft", "energy_above_hull_meV_per_atom": 0, "magnetic_order": "none"}, "run_times": {"this_property": ["HSE06 single point (9 atoms, 3×3×3 k-mesh): 9 s on 16 vCPUs (AMD EPYC).", "HSE06 DFPT permittivity and Born charges with their ground state (9 atoms, 3×3×3 k-mesh, further k-points of its own for the field's response): 27 s on 16 vCPUs (AMD EPYC).", "Together these used 9.6 vCPU-minutes."]}}